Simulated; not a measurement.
{"formula": "LiWO3", "space_group": "C2/m", "property": "orbital make-up of the electronic states", "method": {"name": "r²SCAN+U (U = 3 eV on W), with Löwdin's projections of the states", "program": "our DFT code", "known_error": "In our tests on eleven compounds of Cr to Ni, VASP's U, which acts on other orbitals than our DFT code's, gave the d states 1 to 9 points more of the valence edge, in one made the lowest empty state another band's, and moved the d states' centre up by up to 0.4 eV and the anion's p down by up to 0.6 in the five where those were compared, while another choice of orbitals often changes a share by 10 to 60% of itself."}, "notes": ["Our DFT code projects the states on free atoms' orbitals, made orthogonal by Löwdin's method, and our own script averages over energy, so counts and shares are approximate.", "A shell's centre is the mean energy of the middle 80% of its filled states, over all its element's atoms, and its marks are the means around their 10% and 90% points. Its count includes its share of the bonds, so a formally empty shell has one too.", "What a shell has below the lowest energy that is counted, as in the 2s bands of N, O and F, is left out, so its count can be short.", "Energies are from the valence-band top, and states are counted down to −12 eV. A shell may have gaps between its marks, so its centre is a mean and needn't be a level. Weight in a distant band can pull a mark far out, and the centre too.", "The U lowers the filled states of the shell that it acts on and raises the empty ones, so these figures depend on its size.", "The shares of the highest filled and the lowest empty state are means over any states that are degenerate with them. Those within 0.3 eV can differ, since a flatter band nearby can outweigh that state.", "The rest of the states lies in shells that aren't named, such as most elements' outer s, or in no orbital, as between the atoms. Most metals' empty p shells aren't projected on, so their neighbours' counts and shares take in part of that weight.", "These states are calculated without spin–orbit coupling, which would split W 5d.", "The remaining notes are on the crystal's structure and ground state.", "A U works against bonds between atoms of Mo or W, and favours moments in their place. There are such bonds in this crystal, whose energy above the hull may therefore be much too high, unless the competing phases have them too.", "In our tests on oxides, the gap in r²SCAN with a U missed measured ones by 0.5 eV on average, and was about as often too wide as too narrow."], "structure": {"cell": {"a": 5.123, "b": 8.638, "c": 5.471, "beta": 110.61}, "sites": [["Li", "4i", 0.1578, 0, 0.3623], ["W", "4g", 0, 0.3509, 0], ["O", "4i", 0.2558, 0, 0.7424], ["O", "8j", 0.233, 0.3238, 0.8016]], "relaxed_in": "r²SCAN+U (U = 3 eV on W)", "starting_structure": "a calculated one from the Alexandria database"}, "values": {"filled_shells": {"W 5d": {"electrons_per_atom": 3.3, "centre_eV": -4.73, "lower_mark_eV": -6.7, "upper_mark_eV": -0.4}, "O 2p": {"electrons_per_atom": 4.9, "centre_eV": -3.99, "lower_mark_eV": -6.4, "upper_mark_eV": -2.2}}, "shares_within_0.3_eV_of_the_valence_band_top_percent": {"W 5d": 62, "O 2p": 35, "the rest": 3}, "shares_within_0.3_eV_of_the_conduction_band_bottom_percent": {"W 5d": 65, "O 2p": 30, "the rest": 5}, "shares_of_the_highest_filled_state_percent": {"W 5d": 63, "O 2p": 35, "the rest": 2}, "shares_of_the_lowest_empty_state_percent": {"W 5d": 68, "O 2p": 26, "the rest": 5}}, "ground_state": {"method": "r²SCAN+U", "program": "our DFT code", "energy_above_hull_meV_per_atom": 58, "magnetic_order": "none"}, "run_times": {"this_property": ["Our DFT code, r²SCAN+U single point with density of states (10 atoms, 180 k-points, 1,859-point k-mesh for the density of states): 9 s on 16 vCPUs (AMD EPYC)."]}}